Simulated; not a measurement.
{"formula": "Ti5Ir6Zn", "space_group": "Immm", "property": "optical response and colour of a metal", "method": {"name": "r²SCAN", "program": "dft", "known_error": "In our tests on 21 metals, its reflectance near 633 nm missed the measured one by 4 percentage points in the median, but by 19 to 28 in copper, TiN and AuAl₂, and in an earlier test by 38 in VN."}, "notes": ["The spectrum is that of independent particles, without local fields or spin–orbit coupling. The free electrons' damping isn't calculated, but taken as 0.1 eV. The transitions between bands are smeared by 0.1 eV, and their lifetimes, which would smooth peaks and dips, are left out.", "A reflectance is a flat surface's at normal incidence, and the colour is that of its mirror reflection in daylight. They and ε are means over polarisations. The film is free-standing and has that mean ε, and the sunlight is AM1.5G. The sphere is far smaller than the wavelength, and a value for a range is a mean over photon energy. The dip is the lowest clear local minimum from 390 to 750 nm, and its place is only rough.", "The lowest plasmon is taken as the first energy at which ε₁ rises through zero with an ε₂ under 2, or under 5 if that zero is sharp. The strongest peak of energy loss can lie far higher. Over 8 eV ε₁ often grazes zero, so the plasmon can be many eV wide, and another zero could have counted. Its energy hasn't been tested against measurement."], "values": {"unscreened_plasma_energy_of_free_electrons_eV": 4.22, "least_unscreened_plasma_energy_over_polarisations_eV": 2.78, "polarisation_of_plasmon_and_onset": "along b", "lowest_plasmon_eV": 13.48, "interband_onset_eV": null, "reflectance_percent": {"450 nm": 54, "550 nm": 54, "633 nm": 56, "650 nm": 56}, "permittivity_at_633_nm": {"ε1": 11, "ε2": 31}, "dip_in_reflectance": {"wavelength_nm": 470, "reflectance_percent": 54}, "interband_ε2": {"0.5 eV": 35, "0.75 eV": 27, "1 eV": 20, "1.25 eV": 22, "1.5 eV": 25, "2 eV": 30, "3 eV": 26, "5 eV": 13}, "colour_CIELAB": {"L*": 79, "a*": 1, "b*": 0, "C*": 1}, "sunlight_absorbed_by_an_opaque_piece_percent": 43, "daylight_through_a_10_nm_film_percent": 15, "width_of_hyperbolic_range_eV": 0.0, "absorption_of_a_small_sphere_in_water_um2_per_um3": {"400 to 700 nm": 8.5, "700 to 1350 nm": 3.7}, "mean_interband_ε2_from_800_to_2500_nm": 24}, "structure": {"cell": {"a": 4.148, "b": 6.809, "c": 12.435}, "sites": [["Ti", "2a", 0, 0, 0], ["Ti", "4i", 0, 0, 0.3353], ["Ti", "4j", 0.5, 0, 0.1627], ["Ir", "4h", 0, 0.2462, 0.5], ["Ir", "8l", 0, 0.2536, 0.1681], ["Zn", "2d", 0.5, 0, 0.5]], "relaxed_in": "r²SCAN", "starting_structure": "a calculated one from the Alexandria database"}, "ground_state": {"method": "r²SCAN", "program": "dft", "energy_above_hull_meV_per_atom": 24, "magnetic_order": "none"}, "notes_on_the_results": {"notes": ["The free electrons' plasma energy is 4.22 eV (3.0 along a, 6.1 along b and 2.8 along c). The plasmon is given for light polarised along b, where the crystal conducts best. That polarisation's ε₁ first rises through zero at 1.71 eV, but with an ε₂ of 18 that is too damped to count as a plasmon. The lowest zero that is sharp, or has little loss, is the plasmon at 13.48 eV.", "Up to 8 eV, the mean ε₂ of the transitions between bands has a local peak of 31 at 1.9 eV. For light polarised along b, the ε₂ of the transitions between bands is already over 1 at 0.3 eV, the lowest energy that is looked at, so no onset is given. A clear window, in which it stays under 1 just above the plasmon, is looked for only where the plasmon lies under 5 eV.", "At 633 nm, by axis, ε is 15 + 36i along a, 1.8 + 16i along b and 16 + 41i along c. Depending on the polarisation, it reflects 59% along a, 48% along b and 61% along c, a contrast of 13 points.", "The absorption of a small sphere of it in water has no strong, clear peak between 0.5 and 5 eV, but rises to 39 μm² per μm³ by 5 eV. The sphere's plasmon needs ε₁ near −3.5 and a small ε₂.", "From 0.58 eV to 1.71 eV, ε₁ is negative for one polarisation and positive for another, and that is the widest of several such stretches. But to count as hyperbolic it has to be larger in size than ε₂ in both, and no such range is 0.05 eV wide. Within that stretch it comes nearest at 0.93 eV, where ε is 17 + 22i along a, −32 + 33i along b and 16 + 16i along c."]}, "run_times": {"this_property": ["r²SCAN single point with independent-particle optics (12 atoms, 432 k-points, 198 bands, k·p interpolation between the k-points): 3.8 min on 4 vCPUs (AMD EPYC)."]}}